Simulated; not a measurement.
{"formula": "Cs2MnCl4F2", "space_group": "I4/mmm", "property": "relaxed structure and formation energy", "method": {"name": "r²SCAN+U+rVV10 (U = 1.7 eV on Mn)", "program": "dft", "known_error": "On oxides and halides with a U in our tests, it missed measured formation enthalpies by 0.03 eV per atom and volumes by 2% on average. Its competing phases and elements may have used any of our builds. Put on one zero, their energies agreed within 0.13 meV per atom in nine of ten, but about one magnetic run in fifty ended in another state."}, "notes": ["A learned potential took the relaxation's first steps, and DFT finished it. No distortion of lower symmetry was looked for, except any that an order of spins or orbitals brings, so the crystal may be unstable against one.", "The hull is built from a list of measured and predicted phases of these elements, in the same method. Most of those were relaxed by a learned potential and then loosely by DFT, which in a few left the potential's cell as it was.", "The energies of the metals with a U, and of O₂, F₂ and Cl₂, each have a shift that is fitted to measured formation enthalpies.", "In our tests on fluorides of Cr and Co, the method favoured the metal's higher valence by about 0.2 eV per metal atom, which bears on the energy above the hull.", "The formation energy is relative to bcc Cs, Mn's fitted energy, Cl₂'s fitted energy and F₂'s fitted energy.", "Our list of phases has no other structure of this formula, so none was compared.", "Its gap is called direct or indirect in the zone of the magnetic cell, which is twice as large as the crystal's primitive cell and folds its bands.", "In our tests on five chlorides and bromides, the gap in r²SCAN with a U was up to 1.5 eV too narrow. We have tested no fluoride, whose gap may be several eV too narrow.", "r²SCAN+U+rVV10 can choose the wrong magnetic order, or give one to a crystal that really has none."], "values": {"formation_energy_eV_per_atom": -2.094, "energy_above_hull_meV_per_atom": 31, "band_gap_eV": 1.25, "gap_is_direct": true, "least_direct_gap_eV": 1.25, "density_g_per_cm3": 3.51, "volume_Å3_per_atom": 26.31, "magnetic_order": "antiferromagnetic", "kind_of_order_is_decided_in_this_method": true, "net_moment_μB_per_formula_unit": 0.0, "dimensions_of_bonding": 3, "is_polar": false, "nearest_neighbours_Å": {"Mn–F": 1.81, "Mn–Cl": 2.29, "Cs–F": 3.47}, "neighbours": {"Cs": "4 F at 3.47 Å and 8 Cl at 3.52 Å [distorted CsF₄Cl₈ cuboctahedron]", "Mn": "2 F at 1.81 Å (180° apart) and 4 Cl at 2.29 Å [MnF₂Cl₄ octahedron]", "Cl": "1 Mn at 2.29 Å and 4 Cs at 3.52 Å", "F": "1 Mn at 1.81 Å and 4 Cs at 3.47 Å"}, "lowest_mixture_of_other_formulas": [{"formula": "Cs2MnCl6", "space_group": "Fm-3m", "share_of_atoms": 0.667, "formation_energy_eV_per_atom": -1.705, "structure_is_from": "the Materials Project"}, {"formula": "Cs2MnF6", "space_group": "Fm-3m", "share_of_atoms": 0.333, "formation_energy_eV_per_atom": -2.964, "structure_is_from": "the Materials Project"}], "energy_above_that_mixture_meV_per_atom": 31}, "structure": {"cell": {"a": 6.778, "c": 10.309}, "sites": [["Cs", "4d", 0, 0.5, 0.25], ["Mn", "2a", 0, 0, 0], ["Cl", "8h", 0.2393, 0.2393, 0], ["F", "4e", 0, 0, 0.1757]], "relaxed_in": "r²SCAN+U+rVV10 (U = 1.7 eV on Mn)", "before_relaxation": {"source": "a calculated one, made by putting other elements into a structure from the Materials Project or the Crystallography Open Database and relaxing it with the learned potential PET-OMat", "space_group": "Fmmm", "cell": {"a": 10.057, "b": 10.203, "c": 10.455}, "sites": [["Cs", "8f", 0.25, 0.25, 0.25], ["Mn", "4a", 0, 0, 0], ["Cl", "8g", 0.2312, 0, 0], ["Cl", "8h", 0, 0.2279, 0], ["F", "8i", 0, 0, 0.1762]]}}, "notes_on_the_results": {"notes": ["The crystal's relaxation began in space group Fmmm with 9 atoms in the primitive cell, and ended within 0.03 Å of the higher symmetry of space group I4/mmm.", "Occupations of the d shells' natural orbitals, out of 1 for each spin, with U = 1.7 eV on Mn: Mn, majority 1.00, 0.99 × 2, 0.64, 0.46 and minority 0.34, 0.29, 0.11 × 2, 0.10."]}, "run_times": {"relaxation_and_ground_state": ["r²SCAN+U+rVV10 single point, 4 runs: from 7 s (9 atoms, 4×4×4 k-mesh, light settings) to 28 s (18 atoms, 96 k-points, spin-polarised) on 4 vCPUs, summing to 57 s.", "r²SCAN+U+rVV10 single point, 2 runs (9 atoms, spin-polarised): 6 s (4×4×4 k-mesh, light settings) and 11 s (6×6×6 k-mesh) on 16 vCPUs.", "r²SCAN+U+rVV10 single point, 2 runs (18 atoms, 32 k-points, spin-polarised, light settings): 3 s each on one H100 GPU.", "r²SCAN+U+rVV10 relaxation, 2 runs (9 atoms, spin-polarised): 25 s (75 k-points, 2 steps) and 43 s (4×4×4 k-mesh, 6 steps) on 4 vCPUs (Intel Xeon).", "r²SCAN+U+rVV10 relaxation, 3 runs (spin-polarised): from 7 s (9 atoms, 192 k-points, 2 steps) to 15 s (9 atoms, 6×6×6 k-mesh, 2 steps) on 16 vCPUs (AMD EPYC), summing to 32 s.", "r²SCAN+U+rVV10 single point with band energies (18 atoms, 96 k-points, bands at 42 k-points, spin-polarised): 3.0 min on 4 vCPUs (Intel Xeon Platinum 8259CL).", "r²SCAN+U+rVV10 single point with band energies (18 atoms, 96 k-points, bands at 8 k-points, spin-polarised): 24 s on 16 vCPUs (Intel Xeon).", "Together these used 40 vCPU-minutes and 6 s of an H100."]}}